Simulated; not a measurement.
{"formula": "C10H5BrF6O3S", "space_group": "P-1", "property": "orbital make-up of the electronic states", "method": {"name": "r²SCAN+rVV10, with Löwdin's projections of the states", "program": "our DFT code", "known_error": "In our tests on 61 crystals, our DFT code and VASP agreed within 0.05 eV on a centre and 1 point on a share nine times in ten, but another choice of orbitals often changes a share by 10 to 60% of itself, and typically moves a centre by 0.1 eV, or by 0.3 for an early metal's d and 0.7 for a metal's p."}, "notes": ["Our DFT code projects the states on free atoms' orbitals, made orthogonal by Löwdin's method, and our own script averages over energy, so counts and shares are approximate.", "A shell's centre is the mean energy of the middle 80% of its filled states, over all its element's atoms, and its marks are the means around their 10% and 90% points. Its count includes its share of the bonds, so a formally empty shell has one too.", "Energies are from the valence-band top, and states are counted down to −12 eV. A shell may have gaps between its marks, so its centre is a mean and needn't be a level. Weight in a distant band can pull a mark far out, and the centre too.", "The shares of the highest filled and the lowest empty state are means over any states that are degenerate with them. Those within 0.3 eV can differ, since a flatter band nearby can outweigh that state.", "The rest of the states lies in shells that aren't named, such as most elements' outer s, or in no orbital, as between the atoms.", "These states are calculated without spin–orbit coupling, which would split Br 4p.", "The remaining notes are on the crystal's structure and ground state.", "In a crystal of molecules, the gap in r²SCAN+rVV10 was typically 35 to 45% narrower than by G₀W₀ in our tests."], "caution": "Some of these results are doubtful; see the notes after them.", "values": {"filled_shells": {"C 2p": {"electrons_per_atom": 2.4, "centre_eV": -5.01, "lower_mark_eV": -9.8, "upper_mark_eV": -0.9}, "H 1s": {"electrons_per_atom": 0.7, "centre_eV": -5.4, "lower_mark_eV": -9.1, "upper_mark_eV": -2.8}, "O 2p": {"electrons_per_atom": 4.5, "centre_eV": -4.56, "lower_mark_eV": -8.1, "upper_mark_eV": -2.6}, "S 3p": {"electrons_per_atom": 1.4, "centre_eV": -7.45, "lower_mark_eV": -10.7, "upper_mark_eV": -4.4}, "Br 4p": {"electrons_per_atom": 5.0, "centre_eV": -2.03, "lower_mark_eV": -5.2, "upper_mark_eV": -0.5}, "F 2p": {"electrons_per_atom": 5.0, "centre_eV": -6.29, "lower_mark_eV": -9.9, "upper_mark_eV": -4.4}}, "shares_within_0.3_eV_of_the_valence_band_top_percent": {"C 2p": 69, "Br 4p": 27, "O 2p": 1, "F 2p": 1, "the rest": 1}, "shares_within_0.3_eV_of_the_conduction_band_bottom_percent": {"C 2p": 86, "F 2p": 3, "S 3p": 2, "O 2p": 2, "Br 4p": 1, "H 1s": 1, "the rest": 6}, "shares_of_the_highest_filled_state_percent": {"C 2p": 76, "Br 4p": 22, "O 2p": 1, "the rest": 1}, "shares_of_the_lowest_empty_state_percent": {"C 2p": 86, "F 2p": 3, "S 3p": 2, "O 2p": 2, "Br 4p": 1, "H 1s": 1, "the rest": 6}}, "structure": {"cell": {"a": 7.558, "b": 7.813, "c": 10.796, "alpha": 99.06, "beta": 95.08, "gamma": 101.4}, "sites": [["C", "2i", 0.0446, 0.1712, 0.4151], ["C", "2i", 0.0381, 0.6755, 0.3908], ["C", "2i", 0.0768, 0.7499, 0.5198], ["C", "2i", 0.129, 0.3131, 0.672], ["C", "2i", 0.162, 0.5786, 0.3294], ["C", "2i", 0.2095, 0.1637, 0.4796], ["C", "2i", 0.1958, 0.564, 0.2097], ["C", "2i", 0.2511, 0.2334, 0.608], ["C", "2i", 0.2533, 0.8323, 0.958], ["C", "2i", 0.321, 0.4546, 0.1539], ["H", "2i", -0.0095, 0.8864, 0.6841], ["H", "2i", 0.1641, 0.3714, 0.7711], ["H", "2i", 0.2355, 0.5079, 0.3875], ["H", "2i", 0.3041, 0.1005, 0.4292], ["H", "2i", 0.3788, 0.2253, 0.6584], ["O", "2i", 0.0435, 0.9404, 0.1241], ["O", "2i", 0.1165, 0.6475, 0.1211], ["O", "2i", 0.3558, 0.92, 0.2086], ["S", "2i", 0.1935, 0.8559, 0.1223], ["Br", "2i", 0.3069, 0.7547, 0.6082], ["F", "2i", 0.1064, 0.7495, 0.8787], ["F", "2i", 0.2475, 0.3587, 0.0402], ["F", "2i", 0.3138, 0.9927, 0.9336], ["F", "2i", 0.3605, 0.3425, 0.2289], ["F", "2i", 0.381, 0.7385, 0.9468], ["F", "2i", 0.4794, 0.5577, 0.1367]], "relaxed_in": "r²SCAN+rVV10", "starting_structure": "a measured one from the Crystallography Open Database"}, "ground_state": {"method": "r²SCAN+rVV10", "program": "our DFT code", "energy_above_hull_meV_per_atom": 299, "magnetic_order": "none"}, "notes_on_the_results": {"notes": ["What a shell has below the lowest energy that is counted, as in the 2s bands of N, O and F, is left out, so its count can be short. That limit may run through a band here, so the marks and centres of S 3p may depend on it.", "The remaining notes are on the crystal's structure and ground state.", "Its volume ends 11% smaller and its cell's b ends 7% shorter than in the measured structure from which it began. The calculation leaves out thermal and zero-point expansion."]}, "run_times": {"this_property": ["Our DFT code, r²SCAN+rVV10 single point with density of states (52 atoms, 48 k-points, 384-point k-mesh for the density of states): 5.0 min on 16 vCPUs (Intel Xeon)."]}}